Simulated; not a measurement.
{"formula": "La2Hf2O7", "space_group": "Fd-3m", "property": "point defect", "of": {"defect": "Hf vacancy"}, "method": {"name": "HSE06 supercell at one k-point, with the atoms held where r²SCAN left them after a search in PBEsol, and corrected for its size", "program": "VASP 6.6.1, with our DFT code for the band gap and the permittivities, and pydefect 0.10.1 for the correction", "known_error": "This sort of defect wasn't checked systematically, but donors' levels deeper than 0.1 eV were 0.3 eV from measured ones on average, and anion vacancies' 0.5 eV."}, "notes": ["Each charge's spin was chosen at a k-point that splits degenerate levels, and in PBEsol unless another came close there, so a higher one may be the true one. Only the nearest neighbours are listed, so longer bonds may be left out.", "The remaining notes are on the crystal's structure and ground state.", "The gap in r²SCAN is typically 20 to 30% too narrow, by our tests."], "caution": "Some of these results are doubtful; see the notes after them.", "values": {"host_band_gap_eV": 5.98, "stable_charges": null, "transition_levels": [{"charges": "+4/+3", "above_valence_band_eV": 1.12, "below_conduction_band_eV": 4.86}, {"charges": "+3/+1", "above_valence_band_eV": null, "below_conduction_band_eV": null}, {"charges": "+1/0", "above_valence_band_eV": 1.49, "below_conduction_band_eV": 4.5}, {"charges": "0/-1", "above_valence_band_eV": 1.73, "below_conduction_band_eV": 4.25}, {"charges": "-1/-4", "above_valence_band_eV": null, "below_conduction_band_eV": null}]}, "structure": {"origin_choice": 2, "cell": {"a": 10.773}, "sites": [["La", "16c", 0, 0, 0], ["Hf", "16d", 0.5, 0.5, 0.5], ["O", "8a", 0.125, 0.125, 0.125], ["O", "48f", 0.42, 0.125, 0.125]], "relaxed_in": "r²SCAN", "starting_structure": "a calculated one from the Materials Project"}, "ground_state": {"method": "r²SCAN", "program": "our DFT code", "energy_above_hull_meV_per_atom": 0, "magnetic_order": "none"}, "notes_on_the_results": {"notes": ["Charges from +4 to −4 were calculated, in a supercell of 88 atoms whose images lie 10.8 Å apart. There, at one mean-value k-point, away from Γ, VASP relaxed 71 defect structures with PBEsol, and then, with r²SCAN, the best at each charge that the defect held. A relaxation stops, often at its first step in the second functional, once it is predicted to gain under 4 meV more in the first or 8 meV in the second, and that gain is counted. One that runs out of steps may have up to 50 meV left. The size correction (after Kumagai and Oba) uses a static permittivity of 27.", "VASP then ran HSE06 on ten of the defect's structures and on the perfect cell, with the atoms held. Those are the states that were stable in r²SCAN or might become so, and the hybrid hasn't tested any other charge. The valence-band top is the perfect cell's highest level, moved by r²SCAN's step from its k-point to the true top, and the gap of 6.0 eV is HSE06's by our DFT code. These values leave out spin–orbit coupling, which narrows the ground state's gap by 0.06 eV.", "The study in r²SCAN has these doubts. The closed shell at a charge of −2 came out unstable beside a stable open one, from whose structure it wasn't started. So a lower form or spin of it may have been missed, and its energy and levels aren't settled. The hybrid ran only on its structures, so a level beside a charge of −2 isn't settled here either.", "At a charge of +2 its lowest structure was run only without spin, between two states that have spin. So a lower state there may have been missed, and the level that skips it isn't settled.", "A hybrid can put a charge's structures and spins in another order than r²SCAN does, and tends to favour bonds between anions. So any other one that r²SCAN had relaxed was to be repeated too, if by r²SCAN's differences of energy it would come within 0.2 eV of being stable in HSE06, or within 0.8 eV where it has more such bonds than r²SCAN's choice. That added five runs, at a charge of +3, +2, +1 and 0. For the charge of +2, a state with one more such bond and no unpaired electron lies 0.28 eV below the first one that HSE06 ran, and takes its place. r²SCAN had put it about as low as its own choice.", "As the Fermi level rises through the gap, the defect's charge seems to go from +4 to +3, then +1, then 0, then −1, then −4. (+4/+3) lies 1.12 eV above the valence-band top and 4.86 eV below the conduction-band bottom. (+3/+1) isn't settled, and came out 1.38 eV above the valence-band top and 4.60 eV below the conduction-band bottom. It takes more than one electron at once (negative U), and there the charge +2 lies 0.13 eV higher. (+1/0) lies 1.49 eV above the valence-band top and 4.50 eV below the conduction-band bottom. (0/−1) lies 1.73 eV above the valence-band top and 4.25 eV below the conduction-band bottom.", "At a charge of −4, its 6 nearest O (at first 2.09 Å away) move about 0.3 Å outwards. At a charge of −1, with one unpaired electron and 93% of the atoms' spin on two O, its 6 nearest O (at first 2.09 Å away) move by up to 0.5 Å outwards and 0.2 Å inwards, and two O have formed a bond of 1.34 Å. At a charge of 0, one O atom nearby moves 1.9 Å, into the empty site, and then has 2 O at 1.48 Å. At a charge of +1, with one unpaired electron and 72% of the atoms' spin on two O, one O atom nearby moves 2.2 Å, into the empty site, and then has 2 O at 1.38 Å. At a charge of +3, with one unpaired electron and 91% of the atoms' spin on two O, one O atom nearby moves 1.5 Å towards the site, and then has 2 O at 1.45 Å, while 2 other O atoms move 0.8 to 1.4 Å, and 5 atoms have between them formed 3 O–O bonds of 1.35 to 1.46 Å. At a charge of +4, with two unpaired electrons and 86% of the atoms' spin on four O, one O atom nearby moves 1.4 Å, and then has 1 O at 1.31 Å, while one other O atom moves 1.4 Å towards the site, and 5 atoms have between them formed 3 O–O bonds of 1.31 to 1.40 Å.", "At a charge of +4, HSE06 leaves a force of 1.7 eV/Å, net of any in the perfect cell, on an atom, so that state might gain up to some tenths of an eV by relaxing.", "Where this defect's charge is +4, +3, +2 or +1, an atom has left its site, or a carrier lies some way off, so the defect has no clear centre. The size correction's point charge is then put at whichever of several places, among the defect's parts, makes the correction largest. One point charge describes so extended a defect only roughly, so those energies and their levels are less sure.", "At a charge of +4, +1, 0 and −1 at least one starting structure didn't settle, or rearranged the whole cell, and is left out. At a charge of −2 or above, the vacancy's holes can bond the anions around it in many ways. So further starting structures brought those anions together, or moved one towards the empty site. The most promising new structures, if any, were also relaxed in r²SCAN, and count where it finds them clearly lower. A still lower one isn't ruled out. Much of the conduction-band bottom lies on La, whose 4f levels r²SCAN misplaces, so the defect's levels are less sure than usual.", "HSE06 often makes so wide a gap too narrow, by a few tenths of an eV or, in the widest, by over 2 eV, so levels may lie further from one edge or both than is given, and one just inside the true gap may be missed.", "Separate calculations, on this crystal or similar ones, suggest that, at a charge of −3 or −4, the vacancy may have a lower structure than this search found, in which an atom of another element has left its own site for the empty one. So the values that this is estimated to change most aren't given, and others may be off by some tenths of an eV. The other values and notes are for the structures that were found, which may persist behind a barrier that wasn't calculated.", "The remaining notes are on the crystal's structure and ground state.", "Learned potentials relaxed some other structures of this formula and put them higher, and DFT didn't calculate them, so one may still be lower."]}, "run_times": {"this_property": ["Our DFT code, HSE06 single point with band energies (22 atoms, 16 k-points, bands at 1 k-point): 55 s on 16 vCPUs (AMD EPYC).", "Our DFT code, r²SCAN single point with band energies (22 atoms, 4×4×4 k-mesh, bands at 4 k-points): 9 s on 4 vCPUs (AMD EPYC).", "Our DFT code, r²SCAN DFPT Γ-point phonons, permittivity and Born charges with their ground state (22 atoms, 3×3×3 k-mesh, further k-points of its own for the field's response): 45 s on 16 vCPUs (AMD EPYC).", "pydefect, finite-size charge corrections, 83 runs: 2 to 10 s each on 4 vCPUs, summing to 4.0 min.", "Its runs, timed or not, include those on the perfect crystal, and the semilocal search for the defect's structures."]}}